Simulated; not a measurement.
{"formula": "CaCrO(AsO4)", "space_group": "C2/c", "property": "band gap and magnetic moments under pressure", "method": {"name": "r²SCAN+U (U = 1 eV on Cr), from cells of slightly less and more volume with the shape and atoms relaxed, at 0 K", "program": "dft", "known_error": "In our tests of r²SCAN on nine mostly stiff crystals without moments, the gap's dE/d ln V was on average 1.0 eV from the measured one and its dE/dP 7 meV per GPa, though a soft crystal's error per GPa can be many times that, and those tests say nothing of a magnet's slopes."}, "notes": ["The remaining notes are on the crystal's structure and ground state.", "In our tests on oxides, the gap in r²SCAN with a U missed measured ones by 0.5 eV on average, and was about as often too wide as too narrow.", "r²SCAN+U can choose the wrong magnetic order, or give one to a crystal that really has none."], "caution": "Some of these results are doubtful; see the notes after them.", "values": {"gap_slope_with_pressure_meV_per_GPa": 13.9, "gap_slope_with_log_volume_eV": -1.59, "least_direct_gap_slope_with_log_volume_eV": -1.84, "log_moment_slope_with_log_volume": 0.14, "hydrostatic_bulk_modulus_GPa": 115}, "structure": {"cell": {"a": 6.677, "b": 8.818, "c": 7.062, "beta": 113.59}, "sites": [["Ca", "4e", 0, 0.3224, 0.25], ["Cr", "4a", 0, 0, 0], ["As", "4e", 0, 0.681, 0.25], ["O", "4e", 0, 0.075, 0.25], ["O", "8f", 0.1094, 0.2115, 0.6162], ["O", "8f", 0.181, 0.4362, 0.9255]], "relaxed_in": "r²SCAN+U (U = 1 eV on Cr)", "starting_structure": "a calculated one from the Alexandria database"}, "ground_state": {"method": "r²SCAN+U", "program": "dft", "energy_above_hull_meV_per_atom": 45, "band_gap_eV": 2.05, "magnetic_order": "antiferromagnetic"}, "notes_on_the_results": {"notes": ["With 2% less and more volume (steps of 0.02 in ln V), and the shape and atoms relaxed, in the same magnetic order, the pressure changes by +2.40 and −2.19 GPa, which is a bulk modulus of 115 GPa. Each 1% of volume changes a by 0.48%, b by 0.20% and c by 0.39%, and the angles too.", "The r²SCAN+U gap changes by +31 meV when squeezed and by −33 meV when stretched, so dE/d ln V is −1.59 eV and dE/dP is 13.9 meV per GPa.", "The least direct gap changes by +36 meV when squeezed and by −38 meV when stretched, so its dE/d ln V is −1.84 eV and its dE/dP is 16.0 meV per GPa.", "The integral of the spin density's size, which is 0.38 μB per atom, changes by −0.28% when squeezed and by +0.28% when stretched, so d ln m/d ln V is 0.14.", "In this method a strain lowers the structure's energy, so it is mechanically unstable, and these results are for it with its symmetry kept."]}, "run_times": {"this_property": ["r²SCAN+U relaxation in a fixed cell, 7 runs (32 atoms, 120 k-points, spin-polarised): from 24 s (1 step) to 2.0 min (5 steps) on 16 vCPUs, summing to 6.2 min.", "r²SCAN+U single point with band energies, 3 runs (32 atoms, 120 k-points, bands at 36 k-points, spin-polarised): 23 to 32 s each on 16 vCPUs (AMD EPYC), summing to 78 s.", "Together these used 2.0 vCPU-hours."]}}